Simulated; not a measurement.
{"formula": "Na4Li2SnO5", "space_group": "I4mm", "property": "relaxed structure and formation energy", "method": {"name": "r²SCAN", "program": "dft", "known_error": "On oxides and halides in our tests, it missed measured formation enthalpies by 0.07 eV per atom and volumes by 1% on average. Its competing phases and elements may have used any of our builds. Put on one zero, their energies agreed within 0.13 meV per atom in nine of ten, but about one magnetic run in fifty ended in another state."}, "notes": ["A learned potential took the relaxation's first steps, and DFT finished it. No distortion of lower symmetry was looked for, except any that an order of spins or orbitals brings, so the crystal may be unstable against one.", "The values with spin–orbit coupling rest on a further run, with no atom moved. All the others leave it out.", "The hull is built from a list of measured and predicted phases of these elements, in the same method. Most of those were relaxed by a learned potential and then loosely by DFT, which in a few left the potential's cell as it was.", "A label such as O1 counts that element's sites, in the structure's order.", "The formation energy is relative to bcc Na, bcc Li, grey Sn and O₂ molecules.", "Our list of phases has no other structure of this formula, so none was compared.", "The gap in r²SCAN is typically 20 to 30% too narrow, by our tests."], "values": {"formation_energy_eV_per_atom": -1.772, "energy_above_hull_meV_per_atom": 25, "cohesive_energy_eV_per_atom": 3.85, "band_gap_eV": 2.97, "gap_is_direct": true, "least_direct_gap_eV": 2.97, "density_g_per_cm3": 3.68, "volume_Å3_per_atom": 11.46, "magnetic_order": "none", "formation_energy_with_spin_orbit_eV_per_atom": -1.77, "band_gap_with_spin_orbit_eV": 2.97, "least_direct_gap_with_spin_orbit_eV": 2.97, "dimensions_of_bonding": 3, "is_polar": true, "nearest_neighbours_Å": {"Li–O": 1.97, "Sn–O": 1.97, "Na–O": 2.27}, "neighbours": {"Na": "5 O (1 at 2.27, 2 at 2.31 and 2 at 2.41 Å) [distorted NaO₅ square pyramid]", "Li": "4 O (2 at 1.97 and 2 at 2.14 Å) [LiO₄ tetrahedron, angles 95 to 114°]", "Sn": "5 O (1 at 1.97 and 4 at 2.10 Å) [SnO₅ square pyramid]", "O1": "1 Sn at 1.97 Å and 4 Na at 2.27 Å", "O2": "2 Li at 1.97 and 2.14 Å, 1 Sn at 2.10 Å and 4 Na (2 at 2.31 and 2 at 2.41 Å)"}, "shortest_distances_of_other_pairs_Å": {"Li–Li": 2.62, "Na–Li": 2.69, "Na–Na": 2.8, "Na–Sn": 3.09, "Li–Sn": 3.75}, "lowest_mixture_of_other_formulas": [{"formula": "Na2SnO3", "space_group": "C2/m", "share_of_atoms": 0.5, "formation_energy_eV_per_atom": -1.925, "structure_is_from": "the Materials Project"}, {"formula": "Li2O", "space_group": "Fm-3m", "share_of_atoms": 0.25, "formation_energy_eV_per_atom": -1.982, "structure_is_from": "the Materials Project"}, {"formula": "Na2O", "space_group": "Fm-3m", "share_of_atoms": 0.25, "formation_energy_eV_per_atom": -1.356, "structure_is_from": "the Materials Project"}], "energy_above_that_mixture_meV_per_atom": 25}, "structure": {"cell": {"a": 7.25, "c": 5.231}, "sites": [["Na", "8c", 0.2007, 0.2007, 0], ["Li", "4b", 0, 0.5, 0.1246], ["Sn", "2a", 0, 0, 0.4401], ["O", "2a", 0, 0, 0.8173], ["O", "8d", 0.2818, 0, 0.3496]], "relaxed_in": "r²SCAN", "before_relaxation": {"source": "a calculated one, made by putting other elements into a structure from the Materials Project or the Crystallography Open Database and relaxing it with the learned potential PET-OMat", "space_group": "I4mm", "cell": {"a": 7.344, "c": 5.327}, "sites": [["Na", "8c", 0.2006, 0.2006, 0], ["Li", "4b", 0, 0.5, 0.1264], ["Sn", "2a", 0, 0, 0.4411], ["O", "2a", 0, 0, 0.8155], ["O", "8d", 0.2827, 0, 0.3495]]}}, "notes_on_the_results": {"notes": ["Through its 5 O, Na shares edges with 4 Na, 2 Li and 2 Sn, and corners with 7 Na (Na–O–Na 130 to 147°), 4 Li and 1 Sn. Through its 4 O, Li shares edges with 4 Na and 2 Li, and corners with 8 Na and 4 Sn. Through its 5 O, Sn shares edges with 8 Na, and corners with 4 Na and 8 Li.", "No moments survive from a start with parallel spins.", "The band gap is direct, at Γ."]}, "run_times": {"relaxation_and_ground_state": ["The learned potential PET-MAD, first guess at the structure, which DFT may not use (12 atoms): 13 s on 4 vCPUs (Intel Xeon).", "r²SCAN single point, 3 runs (12 atoms): from 5 s (45 k-points) to 15 s (7×7×7 k-mesh) on 4 vCPUs (Intel Xeon), summing to 35 s.", "r²SCAN relaxation (12 atoms, 96 k-points, 7 steps): 9 s on 4 vCPUs (Intel Xeon).", "r²SCAN single point with band energies, 2 runs (12 atoms, 96 k-points): 11 s (bands at 3 k-points) and 17 s (bands at 50 k-points) on 4 vCPUs (Intel Xeon).", "r²SCAN+SOC single point with band energies (12 atoms, 45 k-points, bands at 8 k-points): 10 s on 4 vCPUs (Intel Xeon).", "Together these used 6.3 vCPU-minutes."]}}